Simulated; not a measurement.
{"formula": "V2MoGe6", "space_group": "C222", "property": "magnetic ground state among collinear orders", "method": {"name": "r²SCAN", "program": "dft", "known_error": "On metals of V to Ni other than oxides and halides in our tests, it told rightly whether a magnet has a net moment or is an antiferromagnet in 82 of 96, made strong magnets' net moments 14% too large on average, and gave moments to 13 of 22 that have no magnetic order. Its competing phases and elements may have used any of our builds. Put on one zero, their energies agreed within 0.13 meV per atom in nine of ten, but about one magnetic run in fifty ended in another state."}, "notes": ["The moments are spins alone, and a site's is that within a sphere whose radius is about 0.4 of its atom's shortest bond.", "Plain r²SCAN's moments in the antiferromagnetic metals that we tested were about right where the measured ones are large, but 1 to 2 μB too high where those are about 2 μB or less. Plain r²SCAN also gives moments, small or large, to many metals that have no magnetic order."], "caution": "Some of these results are doubtful; see the notes after them.", "structure": {"cell": {"a": 4.815, "b": 8.317, "c": 6.621}, "sites": [["V", "4k", 0.25, 0.25, 0.6675], ["Mo", "2a", 0, 0, 0], ["Ge", "4g", 0, 0.3325, 0], ["Ge", "8l", 0.2447, 0.4164, 0.3359]], "relaxed_in": "r²SCAN", "starting_structure": "a calculated one from the Alexandria database"}, "values": {"magnetic_order": "antiferromagnetic", "kind_of_order_is_decided_in_this_method": false, "net_moment_μB_per_formula_unit": 0.0, "site_moments_μB": {"V": [0.8, -0.8]}, "list_of_orders": [{"order": "parallel spins", "energy_meV_per_magnetic_atom": 0}, {"order": "the ground state's order (spins opposed in none of the V–V pairs at 3.27 Å, all at 4.71 Å and none at 5.04 Å)", "energy_meV_per_magnetic_atom": 0.6}, {"order": "spins opposed in none of the V–V pairs at 3.27 Å, none at 4.71 Å and all at 5.04 Å", "energy_meV_per_magnetic_atom": 15.4}, {"order": "spins opposed in half of the V–V pairs at 3.27 Å, half at 4.71 Å and half at 5.04 Å", "energy_meV_per_magnetic_atom": 16.9}, {"order": "spins opposed in all of the V–V pairs at 3.27 Å, none at 4.71 Å and none at 5.04 Å (0.5 μB on V)", "energy_meV_per_magnetic_atom": 24}]}, "ground_state": {"method": "r²SCAN", "program": "dft", "energy_above_hull_meV_per_atom": 88}, "notes_on_the_results": {"notes": ["By their coarse meshes of k-points, the list's energies can be several meV off.", "The magnetic order is undecided, since the lowest states are too close to rank with confidence. One of them has a net moment of 1.8 μB per formula unit, and the values are for another. Spins are parallel out to 3.27 Å, and opposed in all of the V–V pairs at 4.71 Å and in 2/3 at 4.81 Å. The spins form alternating (010) layers, 4.2 Å apart.", "This is the lowest state found from 11 collinear starts. The list's distances and energies, per V, are from rougher runs with fewer k-points, on the structure relaxed from parallel spins. With the two compared states relaxed and with the full k-points, this state lies 0.4 meV per V below parallel spins. The list leaves out further states, from +22 up."]}}